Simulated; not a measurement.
{"formula": "Os2Si3", "space_group": "Pbcn", "property": "relaxed structure and ground state", "method": {"name": "LAK", "program": "VASP 6.6.1", "in_general": "The crystal is relaxed with density functional theory in VASP, a plane-wave PAW code, using LAK, a meta-GGA functional, with spin. DFT starts from a learned potential's guess (PET-MAD or PET-OMat) where that lies near the starting structure, and from the starting structure too where the guess goes far. A few collinear magnetic orders are tried wherever a moment survives, and the relaxation keeps the starting symmetry unless such an order lowers it. All this is at 0 K, for perfectly ordered crystals, without zero-point energy, spin–orbit coupling, a Hubbard U or long-range dispersion forces. VASP gives the energies, forces and stresses, and our own optimiser moves the atoms and the cell, with the stress corrected for the finite cutoff."}, "structure": {"cell": {"a": 11.223, "b": 8.964, "c": 5.608}, "sites": [["Os", "4c", 0, 0.0371, 0.25], ["Os", "4c", 0, 0.5773, 0.25], ["Os", "8d", 0.2448, 0.1869, 0.238], ["Si", "8d", 0.0739, 0.2044, 0.9419], ["Si", "8d", 0.1339, 0.3983, 0.3963], ["Si", "8d", 0.1799, 0.0637, 0.5896]], "relaxed_in": "LAK", "starting_structure": "a calculated one from the Materials Project", "before_relaxation": {"space_group": "Pbcn", "cell": {"a": 11.195, "b": 8.966, "c": 5.598}, "sites": [["Os", "4c", 0, 0.0371, 0.25], ["Os", "4c", 0, 0.577, 0.25], ["Os", "8d", 0.2448, 0.1872, 0.2374], ["Si", "8d", 0.0745, 0.2043, 0.9418], ["Si", "8d", 0.1312, 0.3951, 0.397], ["Si", "8d", 0.1809, 0.0633, 0.5894]]}}, "values": {"volume_Å3_per_atom": 14.1, "density_g_per_cm3": 10.94, "formation_energy_eV_per_atom": -0.376, "band_gap_eV": 1.0, "least_direct_gap_eV": 1.0, "magnetic_order": "none"}, "notes_on_the_results": {"notes": ["Relaxed Os₂Si₃: space group Pbcn, 40 atoms in the primitive cell, 14.10 Å³ per atom, 10.94 g/cm³", "Neighbours: Os1 has 8 Si at 2.39 to 2.79 Å and 4 Os (2 at 2.88 and 2 at 3.06 Å). Os2 has 6 Si (2 at 2.35, 2 at 2.38 and 2 at 2.50 Å) and 4 Os (2 at 3.03 and 2 at 3.13 Å). Os3 has 8 Si (7 at 2.37 to 2.54 and 1 at 3.06 Å) and 4 Os (3 at 3.03 and 1 at 3.06 Å). Si1 has 5 Os at 2.38 to 2.56 Å and 3 Si (1 at 2.63, 1 at 2.72 and 1 at 2.81 Å). Si2 has 5 Os (4 at 2.35 to 2.50 and 1 at 3.06 Å) and 3 Si (1 at 2.73, 1 at 2.78 and 1 at 3.05 Å). Si3 has 5 Os at 2.37 to 2.79 Å and 4 Si at 2.63 to 2.81 Å.", "Formation energy: −0.376 eV per atom, from hcp Os (space group P6_3/mmc) and Si (space group Fd-3m).", "Magnetism: no moments survive from a start with parallel spins.", "Band gap (LAK): 1.00 eV, direct, at Γ."]}, "run_times": {"this_calculation": ["The learned potential PET-MAD, first guess at the structure, which DFT may not use (40 atoms): 28 s on 4 vCPUs (AMD EPYC).", "VASP, LAK single point (40 atoms, 8 k-points, spin-polarised, light settings): 28 min on 4 vCPUs (AMD EPYC).", "VASP, LAK single point (40 atoms, 54 k-points): 7.4 min on 16 vCPUs (Intel Xeon).", "The learned potential PET-OMat, finite-difference Hessian to precondition DFT's relaxation, 2 runs (40 atoms): 11 to 14 s each on 4 vCPUs (AMD EPYC).", "VASP, LAK relaxation, 2 runs (40 atoms): 12 min (16 k-points, 3 steps) and 13 min (8 k-points, 5 steps) on 16 vCPUs (Intel Xeon).", "VASP, LAK single point with band energies (40 atoms, 16 k-points, bands at 62 k-points): 42 min on 16 vCPUs (AMD EPYC).", "Together these used 22 vCPU-hours."]}}